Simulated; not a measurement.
{"film": "amorphous In–Ga–Zn oxide (In:Ga:Zn = 3:1:2)", "defect": "an oxygen vacancy", "method": "Plane-wave PAW DFT in VASP 6.6.1, with the potentials In_d, Ga_d_GW, Zn, O and H, at 450 eV, in a periodic amorphous cell of about 72 metal atoms, made self-consistent at the one k-point (¼, ¼, ¼). Each run begins with a rough one in PBEsol, which in a charged cell gives a BRMIX warning, as it starts from neutral atoms. Every run is a single point at a structure that r²SCAN relaxed in our DFT code, in a cell that a learned potential had quenched. A defect's structure is a minimum from a search about one site. It needn't be the lowest there, nor its charge the stable one. The cell has one defect for about 100 O, and a uniform background cancels any charge. Its O are matched to the perfect film's by the least movement, which also names any vacant site, and a distance from the defect is from the nearest of that site and its H. r²SCAN and LAK are meta-GGAs, and HSE06 is a screened hybrid. A quadrupole coupling, as NMR sees it, is C_Q = eQV_zz/h, where V_zz is the largest principal value in size of the electric field gradient at the nucleus, with the atoms at rest and no spin. η is that tensor's asymmetry, from 0 to 1, and near 1 the sign of C_Q means little. Q is 2.85783 for ²H, −25.58 for ¹⁷O, 772 for ¹¹⁵In, 107 for ⁷¹Ga and 122 for ⁶⁷Zn, in mb (Pyykkö, Mol. Phys. 116, 1328, 2018), the last good to 8%. The cores are frozen, so their polarisation is left out. The atoms described are any H, any hydroxyl's O, the nearest metal to any H on metal and, where electrons are trapped, the nearby metal or pair of metals whose spheres gain most s electrons in r²SCAN. Beside an H, those must also match the metals that hold the electrons in our DFT code. If that leaves no O or no metal, the most changed one is added, which is that within 4 Å whose 1s level the defect moves most, up or down. In, Ga and Zn count as bonded to O within 2.65, 2.35 and 2.5 Å, and to H within 2.45, 2.2 and 2.25, and H to O within 1.3.", "film's_making": "The film is modelled by 7 cubic, periodic and stoichiometric cells of 168 atoms, with no surface and no hydrogen of their own. A learned potential cooled each from a melt, at 10 K/ps from 1,900 to 700 K, at no pressure. 1 more of this film's cells was dropped for beginning to crystallise. r²SCAN relaxed the cells to zero pressure, though a cube keeps a shear stress of about 1 GPa, and aged them: it put a vacancy (neutral, and +2) or a proton at each O, or a hydride beside each metal atom, relaxed, undid that and relaxed again, and kept any form that was over 0.04 eV lower with no O–O or metal–metal bond. A wider search can still find lower ones. A sputtered or ALD film isn't made so, and its structure may differ.", "known_errors": "Against PySCF's r²SCAN with all electrons in 11 small molecules, the gradients at In, Ga and Zn were on average 10 to 12% too small with the usual potentials, and 2 to 4% with semicore ones, which free the next s and p shells. With either they were about 4% too small at O, and 3% too large at H. In four cells of amorphous InGaZnO₄, semicore potentials raised In's by 10%, Ga's by 9% and Zn's by 4%. No value here is corrected for that. In five defects' cells with the usual potentials, a cutoff of 600 eV or four k-points moved an element's in r²SCAN by under 1% on average. No larger cell was tried, and no second code has repeated a film.", "lab_check": "Against seven measured couplings of Zn, Ga and O in crystalline oxides and hydroxides, r²SCAN's median miss was 20%, which misses our bar of 15%, LAK's 20% and HSE06's 18%. r²SCAN's were 20 to 26% too small at three Ga, 43% at the one Zn, and up to 17% too large at three O. With semicore potentials, which we tried afterwards, its median miss was 18%. We found none at In or H, or in a film.", "series": "Quadrupole couplings: oxygen vacancies in amorphous In–Ga–Zn oxide (In:Ga:Zn = 3:1:2)", "cell": {"name": "cell 6, site 90", "atoms_with_no_defect": "In36 Ga12 Zn24 O96", "side_Å": 12.86, "film's_density_g/cm³": 6.19}, "charge": "+2", "metals_about_the_vacant_site_in_the_perfect_film": "In3", "atoms_within_4_Å_of_the_defect_or_described_below,_by_their_numbers_in_this_cell,_xyz_in_Å": "the vacant site: 0.00 0.00 0.00; O 150: -1.79 1.67 0.09; In 26: 0.05 2.44 0.53; In 2: -1.84 0.69 -1.68; O 132: -2.13 -1.38 -0.76; O 126: 1.09 2.28 -1.30; O 149: 2.99 0.25 -0.12; In 9: 2.47 -1.62 -0.67; O 117: -0.36 0.41 -3.11; Zn 63: -0.91 -2.84 -1.24; Zn 65: 1.58 1.07 -2.86; O 159: 1.02 -3.06 -1.34; O 130: 1.85 2.43 1.72; O 111: 2.31 -0.85 -2.66; Zn 57: 2.97 2.24 -0.43; O 78: 2.57 -2.58 1.12; Ga 40: -3.44 -1.63 0.54; O 102: 2.71 -0.06 2.76; O 161: -1.31 0.93 3.53", "nuclei": [{"nucleus": "¹⁷O of atom 117", "is": "the most changed O within 4 Å", "neighbours_(and_how_many_O_each_metal_has)": "Ga at 1.88 Å (5 O), Zn at 2.07 Å (5 O), In at 2.08 Å (5 O), Zn at 2.27 Å (5 O)", "from_the_defect_Å": 3.16, "in_the_perfect_film": "Ga at 1.92 Å (5 O), Zn at 2.07 Å (4 O), In at 2.14 Å (5 O), Zn at 2.22 Å (5 O)", "moved_from_there_Å": 0.3, "in_the_perfect_film_in_r²SCAN": {"C_Q_MHz": 3.1, "η": 0.62}, "C_Q_MHz": {"r²SCAN": 3.48, "LAK": 3.27, "HSE06": 3.62}, "η": {"r²SCAN": 0.81, "LAK": 0.84, "HSE06": 0.84}}, {"nucleus": "⁶⁷Zn of atom 57", "is": "the most changed metal within 4 Å", "neighbours": "O at 2.01, 2.08, 2.11, 2.13, 2.18 and 2.43 Å; nearest metal Ga at 2.77 Å", "from_the_defect_Å": 3.75, "in_the_perfect_film": "O at 2.07, 2.08, 2.14, 2.15, 2.17 and 2.43 Å; nearest metal Ga at 2.82 Å", "moved_from_there_Å": 0.13, "in_the_perfect_film_in_r²SCAN": {"C_Q_MHz": 15.8, "η": 0.35}, "C_Q_MHz": {"r²SCAN": 14.4, "LAK": 14.8, "HSE06": 14.6}, "η": {"r²SCAN": 0.63, "LAK": 0.64, "HSE06": 0.65}}], "other_atoms_within_4_Å": {"columns": "the atom (and its neighbours), its distance from the defect in Å, C_Q in MHz in the perfect film in r²SCAN, the same here in r²SCAN, LAK and HSE06, and η here in r²SCAN", "rows": ["O 150 (In2Zn, was In3Zn) 2.45 -1.71 5.50 5.13 5.70 0.31", "In 26 (5 O) 2.50 -233 400 393 420 0.18", "In 2 (5 O) 2.58 116 -190 -189 -203 0.51", "O 132 (InGaZn2) 2.65 3.97 -3.87 -3.69 -4.01 0.92", "O 126 (In2Zn2) 2.84 2.72 -2.90 -2.72 -3.04 0.67", "O 149 (InGaZn, was In2GaZn) 3.01 -2.02 4.35 3.94 4.57 0.52", "In 9 (5 O) 3.03 127 441 436 463 0.26", "Zn 63 (4 O) 3.23 -20.2 21.8 22.2 22.3 0.83", "Zn 65 (5 O) 3.44 -6.7 8.8 9.1 8.9 0.16", "O 159 (In2Zn2) 3.49 1.61 1.97 1.78 2.12 0.01", "O 130 (In2Zn2) 3.50 3.82 4.03 3.92 4.14 0.58", "O 111 (In2Zn2) 3.62 2.41 -2.36 -2.21 -2.45 0.38", "O 78 (InGaZn) 3.81 5.11 4.73 4.42 4.96 0.22", "Ga 40 (4 O) 3.85 8.6 -9.2 -9.2 -9.7 0.88", "O 102 (GaZn3) 3.87 -3.28 -2.94 -2.91 -3.01 0.98", "O 161 (InGaZn) 3.88 3.97 3.71 3.38 3.91 0.83"]}, "run_times": ["r²SCAN ground state, with core levels and field gradients, in VASP, 2 runs (167 to 168 atoms): 448 to 914 s each on 16 vCPUs (AMD EPYC, Intel Xeon).", "LAK ground state, with core levels and field gradients, in VASP (167 atoms): 958 s on 16 vCPUs (AMD EPYC).", "HSE06 ground state, with core levels and field gradients, in VASP (167 atoms): 2,733 s on 16 vCPUs (Intel Xeon)."]}